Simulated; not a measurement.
{"formula": "YHfRh2", "space_group": "P4/mmm", "property": "surface energy and work function", "of": {"face": "(1 1 0)", "termination": "YHfRh2, with YHfRh2 at 2.31 Å beneath it as cut"}, "method": {"name": "r²SCAN on a slab", "program": "dft", "known_error": "In our r²SCAN tests, work functions were 0.2 eV too low on average and up to 0.7 (37 faces of 16 crystals), and five elements' mean surface energies within 21% of measurement; compounds' are untested."}, "notes": ["The surface stress is rough: in our test on one face of a metal, it went from 0.8 to 1.9 N/m with the mesh and the thickness.", "The slab is bare and stoichiometric. A learned potential (PET-OMat) chose its cut and starting positions, from which r²SCAN relaxed it. A reconstruction may have been missed, and no other thickness was tried.", "The values leave out spin–orbit coupling."], "values": {"surface_energy_J_per_m2": 1.4, "work_function_eV": 3.68, "tensile_surface_stress_averaged_over_directions_N_per_m": 4.0, "outer_atoms_move_out_from_slab_middle_A": {"Y": 0.34, "Hf": -0.06, "Rh": -0.19}}, "structure": {"cell": {"a": 3.266, "c": 6.991}, "sites": [["Y", "1a", 0, 0, 0], ["Hf", "1b", 0, 0, 0.5], ["Rh", "2h", 0.5, 0.5, 0.2795]], "relaxed_in": "r²SCAN", "starting_structure": "a calculated one from the Alexandria database", "slab": {"atoms": 28, "thickness_A": 16.2, "surface_cell": {"a": 4.62, "b": 6.99, "gamma": 90.0}}}, "ground_state": {"method": "r²SCAN", "program": "dft", "energy_above_hull_meV_per_atom": 4, "magnetic_order": "none"}, "notes_on_the_results": {"notes": ["The cut breaks 12.4 Hf–Rh (2.78 Å), 12.4 Rh–Rh (3.27 Å), 12.4 Y–Rh (3.03 Å), 6.2 Hf–Hf (3.27 Å) and 6.2 Y–Y (3.27 Å) bonds per nm², for the two new faces together."]}, "run_times": {"this_property": ["The learned potential PET-OMat, first guess at the structure, which DFT may not use (4 atoms): 7 s on 4 vCPUs (AMD EPYC).", "The learned potential PET-OMat, screening and relaxations of candidate slabs, 3 runs (at most 112 atoms): from 26 s (1 face) to 2.1 min (14 faces) on 16 vCPUs (AMD EPYC), summing to 3.0 min.", "r²SCAN relaxation in a fixed cell, 4 runs (cell with vacuum): from 25 s (16 atoms, 64 k-points, 4 steps) to 1.8 min (40 atoms, 36 k-points, 4 steps) on 16 vCPUs (Intel Xeon), summing to 4.9 min.", "r²SCAN single point, 4 runs: from 20 s (8 atoms, 1,440 k-points) to 2.3 min (40 atoms, 72 k-points, cell with vacuum) on 16 vCPUs, summing to 5.0 min.", "r²SCAN single point, 4 runs: from 70 s (8 atoms, 1,440 k-points) to 1.9 min (4 atoms, 2,784 k-points) on 4 vCPUs (Intel Xeon), summing to 6.0 min.", "Together these used 3.8 vCPU-hours.", "These runs were for 4 cuts of its faces together."]}}